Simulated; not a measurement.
{"formula": "Rb2IBr", "space_group": "R-3m", "property": "refractive index and optical absorption", "method": {"name": "r²SCAN+rVV10 by independent particles, moved to HSE06's gap, without excitons, local fields, phonons or spin–orbit coupling", "program": "dft", "known_error": "In our tests on 54 crystals with direct gaps over 1.2 eV, it missed the refractive index measured below the gap by 3% on average, while Abbe numbers were about a quarter too high, and absorption near the edge was often only half the measured."}, "notes": ["If p, d or f levels of I form a band edge, spin–orbit coupling mixes them, which can shrink the spread between polarisations.", "The onsets rest on HSE06's gap, which is too narrow in such halides, and leave out excitons, which lower a real edge and so take back part of that error. In our tests on five, that gap lay from 1.5 eV under the measured edge of absorption to 0.3 above it.", "The remaining notes are on the crystal's structure and ground state.", "The gap of a halide in r²SCAN+rVV10 is typically 25 to 35% too narrow, by our tests.", "With spin–orbit coupling a gap in r²SCAN+rVV10 is usually too narrow, so it needn't be nearer the real one than the gap without."], "caution": "Some of these results are doubtful; see the notes after them.", "structure": {"cell": {"a": 4.996, "c": 24.535}, "sites": [["Rb", "6c", 0, 0, 0.244], ["I", "3a", 0, 0, 0], ["Br", "3b", 0, 0, 0.5]], "relaxed_in": "r²SCAN+rVV10", "starting_structure": "a calculated one from the Alexandria database"}, "values": {"refractive_index_at_long_wavelengths": 1.66, "electronic_permittivity": 2.75, "refractive_index_at_589_nm": 1.69, "birefringence_at_long_wavelengths": 0.003, "birefringence_at_589_nm": 0.003, "abbe_number": 31, "onset_of_direct_absorption_at_1_per_μm_eV": 4.93, "onset_above_band_gap_eV": 0.05, "onset_of_direct_absorption_at_10_per_μm_eV": 5.98, "direct_absorption_at_589_nm_per_μm": 0, "efficiency_of_an_ideal_solar_cell_0.5_μm_thick_by_direct_absorption_percent": 0.0}, "ground_state": {"method": "r²SCAN+rVV10", "program": "dft", "energy_above_hull_meV_per_atom": 6, "magnetic_order": "none"}, "notes_on_the_results": {"notes": ["Every transition is moved up by 0.55 eV, which makes the least direct gap 4.88 eV, as in HSE06. That is also its band gap.", "The transition across r²SCAN+rVV10's least direct gap, at Γ, is allowed: its Kane energy 2|p|²/m is 3.06 eV, as a mean over polarisations (4.6 across c and 0.00 along c). That is summed over the 2 transitions within about 0.03 eV of the lowest.", "Some polarisation reaches 1 per μm at 4.90 eV, and at 5.14 eV all of them do, a spread of 0.23 eV. By axis, it is first reached at 4.90 eV across c and 5.14 eV along c.", "Up to 12 eV, the mean ε₂, smoothed by 0.1 eV, has peaks of 3.9 at 7.3 eV and 4.7 at 9.3 eV.", "Spin–orbit coupling, which is left out, narrows the least direct gap by 0.33 eV, and may move the onsets by as much."]}, "run_times": {"this_property": ["HSE06 single point (4 atoms, 32 k-points): 6 s on 16 vCPUs (Intel Xeon).", "r²SCAN+rVV10 single point with independent-particle optics (4 atoms, 108 k-points, 51 bands, k·p interpolation between the k-points): 20 s on 4 vCPUs (Intel Xeon).", "r²SCAN+rVV10 single point with independent-particle optics (4 atoms, 108 k-points, 1 k-point for the optics, 14 empty bands): 14 s on 4 vCPUs (Intel Xeon).", "Together these used 3.9 vCPU-minutes."]}}